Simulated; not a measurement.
{"formula": "BaZnTi2O6", "space_group": "C2/c", "property": "Bader charges", "method": {"name": "r²SCAN, with Bader's analysis of the density", "program": "our DFT code", "known_error": "In our tests on over 100 crystals, our DFT code's and VASP's mean charges of an element differed by 0.01 e in the median, and by about 0.3 e at most, in perchlorates, where our DFT code's match a calculation with all the electrons."}, "notes": ["Sites are numbered by element in the order of the structure's list, and are given only where an element's atoms differ by 0.05 e or more.", "A Bader charge is not an oxidation state: in a salt it's usually smaller, and in an alloy it also counts how the atoms share the space.", "Our own script averages the atoms' charges, and gives any maximum of the density on a bond between two like atoms of a non-metal or metalloid to those atoms.", "The remaining notes are on the crystal's structure and ground state.", "In a wide-gap oxide of Ti, V, Nb, Ta, Mo or W, the gap in r²SCAN is typically 0 to 15% below the measured edge of absorption, by our tests."], "values": {"mean_charges_e": {"Ba": 1.64, "Zn": 1.35, "Ti": 2.27, "O": -1.25}, "charges_of_unlike_sites_e": {"O1": -1.22, "O2": -1.28, "O3": -1.27}, "mean_basin_volumes_Å3": {"Ba": 25.3, "Zn": 11.7, "Ti": 7.9, "O": 16.7}}, "structure": {"cell": {"a": 9.165, "b": 11.567, "c": 6.374, "beta": 114.13}, "sites": [["Ba", "4e", 0, 0.1096, 0.25], ["Zn", "4e", 0, 0.7934, 0.25], ["Ti", "8f", 0.1414, 0.4229, 0.1614], ["O", "8f", 0.0849, 0.2821, 0.0435], ["O", "8f", 0.12, 0.4609, 0.4462], ["O", "8f", 0.1427, 0.0881, 0.7056]], "relaxed_in": "r²SCAN", "starting_structure": "a calculated one from the Alexandria database"}, "ground_state": {"method": "r²SCAN", "program": "our DFT code", "energy_above_hull_meV_per_atom": 78, "magnetic_order": "none"}, "run_times": {"this_property": ["Our DFT code, r²SCAN single point with Bader charges (20 atoms, 150 k-points): 16 s on 16 vCPUs (AMD EPYC)."]}}